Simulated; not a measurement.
{"series": "Ions by the loss of F from MF3(NH3), in the gas", "what_changes": "the central atom, M", "about": "These values are gathered from the members' own records, and the series may have further members that aren't given here. A pair of members is compared in the methods that have both. The methods disagree on it if two put it in opposite orders, each by more than any stated margin, and it's otherwise too close to tell if one is within that margin. Signs are counted likewise. A percentage is null where the mean size is within the margin. Agreement between methods doesn't show that they're right.", "quantities": [{"quantity": "the threshold at 0 K of dissociative attachment, with the electron on what is lost, in eV"}, {"quantity": "the threshold at 0 K of dissociative ionisation, in eV", "methods_and_checks": ["A threshold is the least energy that an electron has to bring for the parts at rest, with no barrier or resonance calculated, and a negative one means that the step gives out energy. Single points in PySCF, in a triple-zeta basis with diffuse functions (quadruple zeta for CCSD(T)), on ωB97X-D3(BJ) structures, with a shared spin–orbit shift and, unless the value is vertical, zero-point energy. A member may never have been made. Each ion has the lowest form that any start reached. Other isomers weren't searched for, and may lie lower. The check that follows covers only the members that are marked as within it. On 16 measured thresholds of dissociative ionisation (of halomethanes, three hydrides and three carbonyls), ωB97M-V is off by a mean of 0.25 eV (2.1%), which passes the limit of 3% that was set beforehand, as do its trends."], "members": [{"member": "e⁻ + TiF3(NH3) → TiF2(NH3)⁺ + F + 2 e⁻", "ωB97M-V": 12.54, "PBE0-D3(BJ)": 12.42, "r²SCAN-D4": 12.52, "B2GP-PLYP-D3(BJ)": 12.57, "CCSD(T)": 12.69}, {"member": "e⁻ + HfF3(NH3) → HfF2(NH3)⁺ + F + 2 e⁻", "ωB97M-V": 12.65, "PBE0-D3(BJ)": 12.52, "r²SCAN-D4": 12.69, "B2GP-PLYP-D3(BJ)": 12.65, "CCSD(T)": 12.7}, {"member": "e⁻ + BF3(NH3) → BF2(NH3)⁺ + F + 2 e⁻", "note": "BF2(NH3)⁺ keeps 1 imaginary mode, of up to 93i cm⁻¹, which pushing the atoms that way didn't remove.", "ωB97M-V": 12.66, "PBE0-D3(BJ)": 12.58, "r²SCAN-D4": 12.69, "B2GP-PLYP-D3(BJ)": 12.65, "CCSD(T)": 12.74}, {"member": "e⁻ + SiF3(NH3) → SiF2(NH3)⁺ + F + 2 e⁻", "ωB97M-V": 12.24, "PBE0-D3(BJ)": 12.15, "r²SCAN-D4": 12.29, "B2GP-PLYP-D3(BJ)": 12.19, "CCSD(T)": 12.29}], "agreement": {"margin": 0.05, "all methods": {"on_each_member's_sign": {"agree": 4, "disagree": 0}, "on_each_pair's_order": {"agree": 3, "disagree": 0, "too_close_to_tell": 3}}, "PBE0-D3(BJ) against ωB97M-V": {"on_each_member's_sign": {"agree": 4, "disagree": 0}, "on_each_pair's_order": {"agree": 5, "disagree": 0, "too_close_to_tell": 1}, "mean_difference": -0.105, "mean_absolute_difference_as_percent_of_the_mean_size": 0.8, "mean_absolute_difference_in_changes_between_members_as_percent_of_their_mean_size": 13.1}, "r²SCAN-D4 against ωB97M-V": {"on_each_member's_sign": {"agree": 4, "disagree": 0}, "on_each_pair's_order": {"agree": 5, "disagree": 0, "too_close_to_tell": 1}, "mean_difference": 0.025, "mean_absolute_difference_as_percent_of_the_mean_size": 0.3, "mean_absolute_difference_in_changes_between_members_as_percent_of_their_mean_size": 16.1}, "B2GP-PLYP-D3(BJ) against ωB97M-V": {"on_each_member's_sign": {"agree": 4, "disagree": 0}, "on_each_pair's_order": {"agree": 5, "disagree": 0, "too_close_to_tell": 1}, "mean_difference": -0.0075, "mean_absolute_difference_as_percent_of_the_mean_size": 0.2, "mean_absolute_difference_in_changes_between_members_as_percent_of_their_mean_size": 18.2}, "CCSD(T) against ωB97M-V": {"on_each_member's_sign": {"agree": 4, "disagree": 0}, "on_each_pair's_order": {"agree": 3, "disagree": 0, "too_close_to_tell": 3}, "mean_difference": 0.0825, "mean_absolute_difference_as_percent_of_the_mean_size": 0.7, "mean_absolute_difference_in_changes_between_members_as_percent_of_their_mean_size": 24.1}}}, {"quantity": "the threshold at 0 K of dissociative attachment, with the electron on what remains, in eV"}]}